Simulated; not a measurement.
{"property": "capture of carriers at a defect's level", "host": "orthorhombic Si₂N₂O", "formula": "Si2N2O", "space_group": "Cmc2_1", "defect": "Cr on a site of Si", "symbol": "Cr_Si", "level": "(-1/-2)", "series": ["Capture at the levels of Cr_Si in orthorhombic Si₂N₂O", "Capture at the (-1/-2) level of Cr_Si in orthorhombic Si₂N₂O, alone and with a neighbouring defect", "Capture at the (-1/-2) level of defects on a site of Si in orthorhombic Si₂N₂O", "Capture at the (-1/-2) level of Cr on a cation's site, in several hosts"], "method": "Every value is calculated by DFT, and not measured, in our plane-wave PAW DFT code. Each is under its method's name: the screened hybrid HSE06; DD-r²SCAN, which is r²SCAN with a share of 1/ε∞ = 0.311 of unscreened exact exchange; the middle-range hybrid HISS; or plain r²SCAN, whose gap is too narrow. The cell has 160 sites, on r²SCAN's lattice, with one mean-value k-point and smooth cutoffs centred on 510 eV (HSE06 and HISS) and 540 eV (DD-r²SCAN and r²SCAN). Each charge's start came from a search of many sites, shapes and spins in r²SCAN and HSE06. HSE06 relaxed those starts. To find two states that a downhill path joins, one charge's structure is then given the other charge and relaxed. Each method relaxed both states at those spins, and followed each along the line through the minima, with closed shells kept unpolarised. Lower electronic states were searched for at both minima's structures, and not at the other points. The points take a looser SCF tolerance than the default, which moved a test's energy by under 0.2 meV. Where the carrier leaves its orbital on the defect, the difference of the two curves is extended as a straight line. Levels have Kumagai and Oba's correction (Phys. Rev. B 89, 195205), and count from that method's own band edges. The ions beyond the cell are added, as a second vibration that a point charge displaces, to the relaxation energies, Huang–Rhys factors, light, barriers and cross-sections. Cross-sections follow Alkauskas, Yan and Van de Walle (Phys. Rev. B 90, 075202), on each method's anharmonic curves. All take HSE06's electron–phonon coupling with the bands within 26 meV of the edge, uncorrected for the cell's charge, and a point charge's Sommerfeld factor at HSE06's harmonic mean mass. That analysis is by our own code. There is no spin–orbit coupling, dispersion term, vibrational entropy or narrowing of the gap by vibrations.", "lab_check": {"result": "This kind missed most of the marks that were set before it was compared with measurements. Only its levels passed. The figures are HSE06's, mostly for Si, Ge and GaN, and no gate oxide or silicon nitride was checked.", "levels": "Passed in HSE06 and DD-r²SCAN, and missed in the other two. 55 of 57 were found, and missed by 0.13 eV on average (10% of the gap), and by up to 0.67. DD-r²SCAN's missed by 0.13, HISS's by 0.18 and r²SCAN's by 0.28. Differences within a host missed by 0.14 eV, which is 90% of their mean size, though those over 0.2 eV had the right sign in 93% of pairs. The only three in oxides (Ga₂O₃ and ZnO) were all about 0.4 eV too shallow (34 to 71% of their depth). HSE06's gaps of GaN and AlN are 8% too narrow, and the other hybrids' 5 to 16% too wide. Oxides' gaps may be further off.", "relaxation_energies": "Missed. 20 were too large by 0.17 eV on average (53% of the measured mean), as an offset and not a factor, and the other hybrids' were larger still. In GaN about 0.07 eV of that comes from how the measured ones are defined. Changes within a host were good to 28%, and those over 0.1 eV had the right sign in 96% of pairs. Ten phonon energies were 37% too low, largely as they leave out the ions beyond the cell.", "light": "Missed. All 16 energies were too low, by 0.45 eV on average (17%; DD-r²SCAN's missed by 12% and HISS's by 11%) and by up to 1.3 in ZnO, though changes over 0.2 eV within a host all had the right sign. Ten widths in GaN were within 11% on average, but their order was unreliable.", "cross_sections": "Missed badly. 30 of 44 got a value. The 16 that release under three times their relaxation energy were off by a median factor of 10, and by up to 10⁵. The other 14 were off by a median factor of about 6,000, and by up to 10¹⁰ or more, nearly all too low, as were all 7 at attractive centres.", "barriers": "Missed. The cross-sections' own had a value for only 11, which missed by 0.02 eV on average, or as much as their size. Of the 16 classical barriers on the curves, 8 were under 0.1 eV, and the rest were 0.12 to 2.3 eV. So a high barrier or a small cross-section here doesn't show that the real capture is slow."}, "known_error": "A random sample, of 69 levels of 25 defects, was repeated in HSE06 in a cell about twice as large, at one k-point. In gaps over 2 eV the levels moved by 0.3% of the gap on average, the relaxation energies by 1.5% of their mean and the barriers by 5% of theirs. In narrower gaps those were 1.3%, 7% and 27%, the last mostly in a few cases. Cross-sections typically moved under twofold, but at worst by over 10⁵ (in Ge). By the later, fuller set of those repeats, about one in nine distances between the minima, and one in seven Huang–Rhys factors, moved by 10% or more. Searching 26 crossings in all coordinates changed their barriers by about 20% of their mean, and lowered 5 by over 0.1 eV. In a small cell, VASP's HSE06 repeated 172 sums of the two relaxation energies to 0.3% of their mean in the wider gaps, and to 0.5% in the narrower. In one more it ended in another electronic state, and was 55% higher. A barrier that rests on an extended curve is rough. Searching 47 defects again, with three times the random moves, found a state that was over 0.1 eV lower at 5 of their 154 stable charges (3%), all in oxides.", "definitions": "Q is the mass-weighted distance along the straight line from the higher charge's minimum (x = 0) to the lower's (x = 1). A charge's relaxation energy is its energy at the other's structure above its own minimum. Its phonon energy is from the cell's curvature along Q about that minimum, and its Huang–Rhys factor counts the phonons in its relaxation. A barrier on the curves is the least classical energy at which the two states meet, with the carrier at its band's edge. Tunnelling or a crossing off the line can make a real activation energy far lower, and a repulsive centre's field adds to it. Marcus's is (released − λ)²/4λ, for the mean relaxation energy λ, where the two are within twofold. A capture is inverted if it releases more than the final charge's relaxation energy. Light's energies are vertical ones, between the level and that band's edge. They're given where they lie in the gap and both charges keep the carrier on the defect, and don't show that it glows. A width is at half height, for a Gaussian. It takes one vibration along the line for all those in the cell, and so is narrower than they would give wherever soft and stiff ones both take part. A cross-section is for direct capture by many phonons alone, into one final structure, and is the coefficient over √(3kT/m), with the density-of-states mass. It leaves out capture through excited or hydrogen-like states, other vibrations, Auger capture and light, so a real one can be far larger. The carrier is taken to be in its band, though many oxides trap holes by themselves. A host's atom between the sites, with an empty site beside it, has sometimes just swung aside by about 1 Å, with its bonds whole. A small v is a vacancy.", "band_gap_eV": {"HSE06": 6.6, "DD-r²SCAN": 8.05, "HISS": 7.43, "r²SCAN": 5.63}, "level_above_valence_band_eV": {"HSE06": 5.07, "DD-r²SCAN": 5.86, "HISS": 5.45, "r²SCAN": 4.64}, "distance_between_the_minima_u½Å": {"HSE06": 1.68, "DD-r²SCAN": 1.67, "HISS": 1.66, "r²SCAN": 1.76}, "longest_move_of_an_atom_Å": {"HSE06": 0.18, "DD-r²SCAN": 0.18, "HISS": 0.18, "r²SCAN": 0.19}, "part_of_each_relaxation_energy_from_ions_beyond_the_cell_eV": 0.24, "states": [{"charge": -1, "net_spin_μB": 3, "structure_in_HSE06": "One Cr lies on a 4-fold site of Si, with 1 O at 1.83 Å and 3 N at 1.91 to 1.92 Å.", "relaxation_energy_eV": {"HSE06": 1.01, "DD-r²SCAN": 1.07, "HISS": 1.08, "r²SCAN": 0.98}, "phonon_energy_meV": {"HSE06": 50, "DD-r²SCAN": 53, "HISS": 53, "r²SCAN": 47}, "Huang_Rhys_factor": {"HSE06": 17.0, "DD-r²SCAN": 18.0, "HISS": 18.0, "r²SCAN": 18.0}}, {"charge": -2, "net_spin_μB": 4, "structure_in_HSE06": "One Cr lies 0.30 Å from a 4-fold site of Si, with 1 O at 1.90 Å and 3 N at 1.97 to 2.09 Å.", "relaxation_energy_eV": {"HSE06": 0.96, "DD-r²SCAN": 1.02, "HISS": 1.03, "r²SCAN": 0.89}, "phonon_energy_meV": {"HSE06": 45, "DD-r²SCAN": 47, "HISS": 47, "r²SCAN": 42}, "Huang_Rhys_factor": {"HSE06": 18.0, "DD-r²SCAN": 18.0, "HISS": 19.0, "r²SCAN": 17.0}}], "electron_capture": {"reaction": "Cr_Si(-1) + e⁻ → Cr_Si(-2)", "centre": "repulsive", "energy_released_eV": {"HSE06": 1.53, "DD-r²SCAN": 2.18, "HISS": 1.98, "r²SCAN": 0.99}, "barrier_on_the_curves_eV": {"r²SCAN": 0.0}, "Marcus's_barrier_eV": {"HSE06": 0.08, "DD-r²SCAN": 0.31, "HISS": 0.2, "r²SCAN": 0.0}, "emitted_light_eV": {"HSE06": 0.58, "DD-r²SCAN": 1.16, "HISS": 0.95, "r²SCAN": 0.1}, "its_width_at_0_K_eV": {"DD-r²SCAN": 0.62, "HISS": 0.62}, "absorbed_light_that_frees_the_carrier_eV": {"HSE06": 2.54, "DD-r²SCAN": 3.26, "HISS": 3.07, "r²SCAN": 1.97}, "doubts_on_the_cross_section": "With the coupling at Cr_Si(-1) instead, HSE06 gives 5.9e-22 cm².", "direct_multiphonon_cross_section_at_300_K_cm²": {"HSE06": 3.5e-19, "DD-r²SCAN": 4.1e-21, "HISS": 2.9e-20, "r²SCAN": 2.3e-18}, "its_range_among_the_hybrids_in_decades": 1.9, "in_HSE06": {"coupling_eV_per_u½Å": 0.034, "coupling_taken_at": "Cr_Si(-2)", "Sommerfeld_factor_at_300_K": 0.00042, "coefficient_at_300_K_cm³_per_s": 6.1e-12, "cross_section_cm²": {"150 K": 2.7e-20, "450 K": 1.3e-18}, "its_activation_energy_near_300_K_eV": 0.09}}, "hole_capture": {"reaction": "Cr_Si(-2) + h⁺ → Cr_Si(-1)", "centre": "attractive", "energy_released_eV": {"HSE06": 5.07, "DD-r²SCAN": 5.86, "HISS": 5.45, "r²SCAN": 4.64}, "barrier_on_the_curves_eV": {"HSE06": "over 2.5", "DD-r²SCAN": "over 2.5", "HISS": "over 2.5", "r²SCAN": "over 2.5"}, "Marcus's_barrier_eV": {"HSE06": "over 2.5", "DD-r²SCAN": "over 2.5", "HISS": "over 2.5", "r²SCAN": "over 2.5"}, "emitted_light_eV": {"HSE06": 4.05, "DD-r²SCAN": 4.79, "HISS": 4.36, "r²SCAN": 3.66}, "its_width_at_0_K_eV": {"HSE06": 0.61, "DD-r²SCAN": 0.63, "HISS": 0.64, "r²SCAN": 0.6}, "absorbed_light_that_frees_the_carrier_eV": {"HSE06": 6.02, "DD-r²SCAN": 6.88, "HISS": 6.48, "r²SCAN": 5.53}, "doubts_on_the_cross_section": "In HSE06 the capture releases over three times its relaxation energy, where one vibration gives far too little, and other routes usually take over. An attractive centre often captures much faster through its hydrogen-like states.", "direct_multiphonon_cross_section_at_300_K_cm²": {"HSE06": "under 1e-24", "DD-r²SCAN": "under 1e-24", "HISS": "under 1e-24", "r²SCAN": "under 1e-24"}, "in_HSE06": {"coupling_eV_per_u½Å": 0.0025, "coupling_taken_at": "Cr_Si(-1)", "Sommerfeld_factor_at_300_K": 82.0}}, "agreement_between_methods": {"the_level_lies": {"in the gap's upper half": "HSE06, DD-r²SCAN, HISS and r²SCAN"}, "the_lower_barrier_on_the_curves_is": {"the electron's": "HSE06, DD-r²SCAN, HISS and r²SCAN"}, "the_electron's_capture_is": {"inverted": "HSE06, DD-r²SCAN, HISS and r²SCAN"}, "the_hole's_capture_is": {"inverted": "HSE06, DD-r²SCAN, HISS and r²SCAN"}, "range_of_λ_among_the_hybrids_as_percent_of_its_mean": 7}, "atoms_in_HSE06": {"orbital_that_takes_the_carrier": "By Löwdin's projections at x = 0.5 and one k-point, which can make like atoms differ, it has 71% on Cr1 (mostly d), 10% on N2 (mostly p) and 6% on N1 (mostly p), and 0% on the half of the atoms that is furthest from the defect.", "bonds_and_near_distances_that_change_most_Å_from_-1_to_-2": ["N2–Cr1 1.912 → 2.095", "N1–Cr1 1.907 → 2.022", "O1–Cr1 1.834 → 1.903", "N3–Cr1 1.921 → 1.968", "Si2–N2 1.683 → 1.643", "Si1–N1 1.685 → 1.650"], "columns": "atom | place at x = 0, in Å from the defect's middle | move to x = 1, in Å | moments at x = 0 and 1, in μB | Bader charges likewise", "nearest_atoms": ["Cr1 | 0.00 0.00 0.00 | 0.10 0.00 -0.05 | 2.66 3.50 | 1.76 1.41", "O1 | 1.66 0.46 0.63 | 0.08 0.07 0.14 | 0.07 0.08 | -1.53 -1.58", "N1 | -0.51 -1.66 0.79 | 0.08 -0.10 0.01 | 0.03 0.05 | -2.17 -2.29", "N2 | -1.20 1.24 0.82 | -0.11 0.04 0.00 | 0.04 0.06 | -2.19 -2.31", "N3 | -0.64 -0.26 -1.79 | 0.02 0.01 -0.07 | 0.06 0.05 | -2.23 -2.30", "Si1 | -0.17 -1.72 2.44 | 0.01 -0.01 -0.02 | 0.02 0.03 | 3.23 3.23", "Si2 | -1.50 2.69 0.03 | -0.03 0.01 0.00 | 0.01 0.02 | 3.23 3.23"]}, "curves_in_HSE06": {"columns": "x | Q in u½Å | the cell's energy in eV above its own minimum, of Cr_Si(-1) | of Cr_Si(-2). Brackets mark a point that the curve leaves out, as one charge's electrons are changing their state there or before it, and a dash one that wasn't obtained.", "points": ["-1.63 | -2.74 | 2.613 | (5.161)", "-1.22 | -2.05 | 1.414 | 3.739", "-0.82 | -1.38 | 0.614 | 2.464", "-0.41 | -0.70 | 0.151 | 1.458", "0.00 | 0.00 | 0.000 | 0.713", "0.25 | 0.42 | 0.052 | 0.395", "0.50 | 0.84 | 0.202 | 0.173", "0.75 | 1.26 | 0.444 | 0.043", "1.00 | 1.68 | 0.771 | 0.000", "1.45 | 2.44 | 1.556 | 0.133", "1.96 | 3.30 | 2.714 | 0.588", "2.50 | 4.21 | 4.198 | 1.387", "3.09 | 5.19 | 6.053 | 2.586"]}, "host_crystal": {"primitive_cell_Å": ["0.0000 0.0000 4.8559", "4.4423 2.7505 0.0000", "-4.4423 2.7505 0.0000"], "supercell_matrix": [[-2, 2, 1], [-2, -2, -1], [0, -2, 1]], "nearest_image_Å": 13.5, "means_over_directions_in_r²SCAN": {"optical_permittivity": 3.21, "static_permittivity": 5.98, "mean_longitudinal_optical_phonon_meV": 130}, "masses_of_one_band_and_valley_in_HSE06": {"electron": {"density_of_states": 0.46, "harmonic_mean": 0.46}, "hole": {"density_of_states": 2.3, "harmonic_mean": 2.3}}}, "run_times": ["HSE06 relaxation and search for lower electronic states in our DFT code, 3 runs (160 atoms): 35 to 38 s each on one H100.", "HSE06 in our DFT code: both charges' relaxations, the points of both curves, and the searches for lower electronic states (160 atoms): 264 s on one H100.", "HSE06 relaxation of the perfect supercell, and band edges in the primitive cell, in our DFT code (160 atoms): 15 s on one H200.", "HSE06 electron–phonon couplings with the band edges in our DFT code (160 atoms): 165 s on one H100.", "DD-r²SCAN in our DFT code: both charges' relaxations, the points of both curves, and the searches for lower electronic states (160 atoms): 393 s on one H100.", "DD-r²SCAN relaxation of the perfect supercell, and band edges in the primitive cell, in our DFT code (160 atoms): 26 s on one H200.", "HISS in our DFT code: both charges' relaxations, the points of both curves, and the searches for lower electronic states (160 atoms): 348 s on one H100.", "HISS relaxation of the perfect supercell, and band edges in the primitive cell, in our DFT code (160 atoms): 36 s on one H200.", "r²SCAN in our DFT code: both charges' relaxations, the points of both curves, and the searches for lower electronic states (160 atoms): 1,308 s on 32 vCPUs (Intel Xeon).", "r²SCAN relaxation of the perfect supercell, and band edges in the primitive cell, in our DFT code (160 atoms): 18 s on 32 vCPUs (AMD EPYC)."]}